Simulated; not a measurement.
{"formula": "GdIr2Si2", "space_group": "P4/nmm", "property": "Bader charges", "method": {"name": "r²SCAN, with Bader's analysis of the density", "program": "our DFT code", "known_error": "In our tests on over 100 crystals, our DFT code's and VASP's mean charges of an element differed by 0.01 e in the median, and by about 0.3 e at most, in perchlorates, where our DFT code's match a calculation with all the electrons."}, "notes": ["Sites are numbered by element in the order of the structure's list, and are given only where an element's atoms differ by 0.05 e or more.", "A Bader charge is not an oxidation state: in a salt it's usually smaller, and in an alloy it also counts how the atoms share the space.", "Our own script averages the atoms' charges, and gives any maximum of the density on a bond between two like atoms of a non-metal or metalloid to those atoms.", "Electrons between the atoms, as in an electride, count as an atom's unless the density has a maximum there.", "The values leave out spin–orbit coupling.", "The remaining notes are on the crystal's structure and ground state.", "r²SCAN can choose the wrong magnetic order in a metal."], "caution": "The crystal's structure or ground state is in some doubt; see the notes after the results.", "values": {"mean_charges_e": {"Gd": 1.69, "Ir": -1.93, "Si": 1.08}, "charges_of_unlike_sites_e": {"Ir1": -1.47, "Ir2": -2.39}, "mean_basin_volumes_Å3": {"Gd": 16.1, "Ir": 23.3, "Si": 10.6}}, "structure": {"origin_choice": 2, "cell": {"a": 4.126, "c": 9.828}, "sites": [["Gd", "2c", 0.25, 0.25, 0.2547], ["Ir", "2a", 0.75, 0.25, 0], ["Ir", "2c", 0.25, 0.25, 0.6281], ["Si", "2b", 0.75, 0.25, 0.5], ["Si", "2c", 0.25, 0.25, 0.87]], "relaxed_in": "r²SCAN", "starting_structure": "a calculated one from the Open Quantum Materials Database"}, "ground_state": {"method": "r²SCAN", "program": "our DFT code", "energy_above_hull_meV_per_atom": 32, "magnetic_order": "antiferromagnetic"}, "notes_on_the_results": {"notes": ["The remaining notes are on the crystal's structure and ground state.", "The crystal lies 32 meV per atom above another structure of this formula, one from the Materials Project in space group I4/mmm."]}, "run_times": {"this_property": ["Our DFT code, r²SCAN single point with Bader charges (10 atoms, 576 k-points, spin-polarised): 36 s on 16 vCPUs (AMD EPYC)."]}}